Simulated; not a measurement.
{"formula": "CuGaSe2", "space_group": "I-42d", "property": "the volume at which its energy is least, and the bulk modulus", "method": {"name": "AFQMC on the volume, starting from the crystal as relaxed in r²SCAN", "program": "Our DFT code; VASP 6.6.1", "by_quantity": ["bulk modulus: AFQMC, under hydrostatic pressure; in a supercell of 8 atoms, carried to the infinite crystal by the RPA", "volume: AFQMC; in a supercell of 8 atoms, carried to the infinite crystal by the RPA"], "in_general": "Auxiliary-field quantum Monte Carlo (AFQMC), without a constraint, in a supercell of up to 168 electrons, carried to the infinite crystal by Hartree–Fock and the random-phase approximation (RPA). It takes three volumes, without vibrations. For twelve simple crystals its volumes lay 0.9% above the measurements in Goldzak et al. (2022) on average, and r²SCAN's 1.2%. Its bulk moduli missed by 2% (at most 8%), and r²SCAN's by 3%. Our DFT code does the random walk, with harder atomic datasets than a ground state's, at their own cutoff. VASP gives Hartree–Fock and the RPA. Our own scripts choose the supercells, extrapolate in the basis and the k-mesh, and add the parts.", "caveats": ["Our DFT code calculated the energy by auxiliary-field quantum Monte Carlo (AFQMC) at 19.74, 21.81 and 24.11 Å³ per atom, in a supercell of 8 atoms at one k-point, with a basis made from PBEsol's orbitals. VASP carried it to the infinite crystal by the random-phase approximation (RPA) on Hartree–Fock orbitals. The cell's shape changes as it does under a slight pressure in r²SCAN. At each volume, r²SCAN relaxed the atoms.", "The errors are judged from the walk's noise, and from our tests on other crystals against measurements and in larger supercells."]}, "notes": ["Our DFT code calculated the energy by auxiliary-field quantum Monte Carlo (AFQMC) at 19.74, 21.81 and 24.11 Å³ per atom, in a supercell of 8 atoms at one k-point, with a basis made from PBEsol's orbitals. VASP carried it to the infinite crystal by the random-phase approximation (RPA) on Hartree–Fock orbitals. The cell's shape changes as it does under a slight pressure in r²SCAN. At each volume, r²SCAN relaxed the atoms.", "The errors are judged from the walk's noise, and from our tests on other crystals against measurements and in larger supercells. The curve's shape is r²SCAN's: the volume takes only its slope from AFQMC, and the bulk modulus its curvature too."], "values": {"volume_by_AFQMC_in_Å³_per_atom": 21.58, "correction_by_AFQMC_to_the_volume_in_%": -1.1, "bulk_modulus_by_AFQMC_in_GPa": 79}, "structure": {"cell": {"a": 5.608, "c": 11.097}, "sites": [["Cu", "4a", 0, 0, 0], ["Ga", "4b", 0, 0, 0.5], ["Se", "8d", 0.2464, 0.25, 0.125]], "relaxed_in": "r²SCAN", "starting_structure": "a measured one from the Crystallography Open Database"}, "notes_on_the_results": {"notes": ["Volume by AFQMC: 21.58 ± 0.44 Å³ per atom, with the atoms at rest, which is 1.1% smaller than r²SCAN's 21.81. The difference is no more than the error, so it doesn't settle which volume is the larger.", "Bulk modulus by AFQMC: 79 ± 9 GPa, at that volume. On the same path r²SCAN gives 69 GPa, at its own volume.", "From the smallest volume to the largest, AFQMC's energy changes by 12 meV per atom, and r²SCAN's by −9. Of AFQMC's, Hartree–Fock gives −222, the RPA's correlation 221 and the walk 13.", "Found in the same way, and set against r²SCAN's, the volume with Hartree–Fock alone is far over 5% larger, and with the RPA on Hartree–Fock orbitals it is about the same."], "on_the_method": {"uncertainty_of_the_calculation": {"bulk modulus": "9.0 GPa", "volume": "0.44 Å³ per atom"}}}, "run_times": {"this_calculation": ["Our DFT code, PBEsol ground state (8 atoms, 3×3×3 k-mesh): 10 s on 4 vCPUs (Intel Xeon).", "Our DFT code, r²SCAN relaxation in a fixed cell, 5 runs (8 atoms, 245 k-points): from 21 s (1 step) to 62 s (3 steps) on 4 vCPUs (Intel Xeon), summing to 3.5 min.", "Our DFT code, free-projection AFQMC energy with its PBEsol orbitals, 3 runs (8 atoms, 1 k-point, 72 correlated electrons, 234 orbitals): from 28 min (statistical error of 1.7 meV per atom) to 35 min (statistical error of 2.1 meV per atom) on 32 vCPUs (Intel Xeon), summing to 95 min."]}}